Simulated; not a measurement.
{"formula": "GaAl2N3", "space_group": "Cm", "property": "point defect", "of": {"defect": "interstitial H"}, "method": {"name": "HSE06 supercell at one k-point, with the atoms held where r²SCAN left them after a search in PBEsol, and corrected for its size", "program": "VASP 6.6.1, with our DFT code for the band gap and the permittivities, and pydefect 0.10.1 for the correction", "known_error": "Hydrogen's levels were 0.09 eV from measured ones on average in eight semiconductors, though in wide gaps it came out deep where a shallow state is also seen."}, "notes": ["Charges from +1 to −1 were calculated, in a supercell of 96 atoms whose images lie 9.7 Å apart. There, at one mean-value k-point, away from Γ, VASP relaxed eleven defect structures with PBEsol, and then, with r²SCAN, the best at each charge that the defect held. A relaxation stops, often at its first step in the second functional, once it is predicted to gain under 4 meV more in the first or 8 meV in the second, and that gain is counted. One that runs out of steps may have up to 50 meV left. The size correction (after Kumagai and Oba) uses a static permittivity of 8.3 to 9.5 by axis.", "Only its likeliest places were calculated, so a lower one may have been missed. Only the nearest neighbours are listed, so longer bonds may be left out.", "The remaining notes are on the crystal's structure and ground state.", "The gap in r²SCAN is typically 20 to 30% too narrow, by our tests."], "caution": "Some of these results are doubtful; see the notes after them.", "structure": {"cell": {"a": 11.475, "b": 3.131, "c": 7.414, "beta": 104.81}, "sites": [["Ga", "2a", 0, 0, 0], ["Ga", "2a", 0.3325, 0, 0.6641], ["Al", "2a", 0.0556, 0, 0.6086], ["Al", "2a", 0.3866, 0, 0.2773], ["Al", "2a", 0.6655, 0, 0.3325], ["Al", "2a", 0.7208, 0, 0.945], ["N", "2a", 0.1281, 0, 0.8691], ["N", "2a", 0.1785, 0, 0.4785], ["N", "2a", 0.4621, 0, 0.5367], ["N", "2a", 0.5144, 0, 0.1574], ["N", "2a", 0.7913, 0, 0.2067], ["N", "2a", 0.8451, 0, 0.8202]], "relaxed_in": "r²SCAN", "starting_structure": "a calculated one from the Materials Project"}, "values": {"host_band_gap_eV": 4.68, "stable_charges": [1, -1], "transition_levels": [{"charges": "+1/-1", "above_valence_band_eV": 2.92, "below_conduction_band_eV": 1.76}]}, "ground_state": {"method": "r²SCAN", "program": "our DFT code", "energy_above_hull_meV_per_atom": 6, "magnetic_order": "none"}, "notes_on_the_results": {"notes": ["VASP then ran HSE06 on three of the defect's structures and on the perfect cell, with the atoms held. Those are the states that were stable in r²SCAN or might become so, and the hybrid hasn't tested any other charge. The valence-band top is the perfect cell's highest level, moved by r²SCAN's step from its k-point to the true top, and the gap of 4.7 eV is HSE06's by our DFT code.", "As the Fermi level rises through the gap, the defect's charge goes from +1 to −1. (+1/−1) lies 2.92 eV above the valence-band top and 1.76 eV below the conduction-band bottom. It takes more than one electron at once (negative U), and there the charge 0 lies 0.83 eV higher.", "Counting from the valence-band top, the study from r²SCAN's energies, in the same gap, has (+1/−1) at 2.91 eV.", "At a charge of +1, it has 1 N at 1.04 Å. At a charge of −1, it has 3 Al at 1.74 to 1.76 Å.", "HSE06 often makes so wide a gap too narrow, by a few tenths of an eV or, in the widest, by over 2 eV, so levels may lie further from one edge or both than is given, and one just inside the true gap may be missed."]}, "run_times": {"this_property": ["Our DFT code, r²SCAN single point (12 atoms, 81 k-points): 15 s on 4 vCPUs (AMD EPYC 7R13).", "Our DFT code, HSE06 single point (12 atoms, 48 k-points): 28 s on 16 vCPUs (AMD EPYC).", "Our DFT code, r²SCAN single point with band energies (12 atoms, 162 k-points, bands at 4 k-points): 13 s on 4 vCPUs (AMD EPYC).", "Our DFT code, r²SCAN DFPT Γ-point phonons, permittivity and Born charges with their ground state (12 atoms, 81 k-points, further k-points of its own for the field's response): 54 s on 4 vCPUs (Intel Xeon 6975P-C).", "pydefect, finite-size charge corrections, 13 runs: 2 to 3 s each on 4 vCPUs (AMD EPYC), summing to 28 s.", "Its runs, timed or not, include those on the perfect crystal, and the semilocal search for the defect's structures."]}}